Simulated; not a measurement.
{"formula": "MnFe2PtN", "space_group": "P4/mmm", "property": "orbital make-up of the electronic states", "method": {"name": "r²SCAN, with Löwdin's projections of the states", "program": "our DFT code", "known_error": "In our tests on 61 crystals, our DFT code and VASP agreed within 0.05 eV on a centre and 1 point on a share nine times in ten, but another choice of orbitals often changes a share by 10 to 60% of itself, and typically moves a centre by 0.1 eV, or by 0.3 for an early metal's d and 0.7 for a metal's p."}, "notes": ["Our DFT code projects the states on free atoms' orbitals, made orthogonal by Löwdin's method, and our own script averages over energy, so counts and shares are approximate.", "A shell's centre is the mean energy of the middle 80% of its filled states, over all its element's atoms, and its marks are the means around their 10% and 90% points. Its count includes its share of the bonds, so a formally empty shell has one too.", "What a shell has below the lowest energy that is counted, as in the 2s bands of N, O and F, is left out, so its count can be short.", "Energies are from the Fermi level, and states are counted down to −12 eV. A shell may have gaps between its marks, so its centre is a mean and needn't be a level. Weight in a distant band can pull a mark far out, and the centre too.", "Densities of states are of both spins, and are converged to about 5%, except beside narrow peaks and in dips. Those at the Fermi level are averaged over about 0.1 eV, so beside a steep edge they take in its tail.", "The rest of the states lies in shells that aren't named, such as most elements' outer s, or in no orbital, as between the atoms. Most metals' empty p shells aren't projected on, so their neighbours' counts and shares take in part of that weight.", "These states are calculated without spin–orbit coupling, which would split Pt 5d.", "The remaining notes are on the crystal's structure and ground state.", "r²SCAN can give a metal moments that are too large, or that the real one lacks, and can choose the wrong order."], "values": {"filled_shells": {"Mn 3d": {"electrons_per_atom": 5.5, "centre_eV": -2.95, "lower_mark_eV": -5.7, "upper_mark_eV": -1.0}, "Fe 3d": {"electrons_per_atom": 6.5, "centre_eV": -3.33, "lower_mark_eV": -6.0, "upper_mark_eV": -0.8}, "Pt 5d": {"electrons_per_atom": 9.1, "centre_eV": -3.46, "lower_mark_eV": -5.2, "upper_mark_eV": -1.6}, "N 2p": {"electrons_per_atom": 4.4, "centre_eV": -6.4, "lower_mark_eV": -8.2, "upper_mark_eV": -2.3}}, "states_at_the_fermi_level_per_eV_per_atom": 0.53, "mean_states_per_eV_per_atom_in_ranges_from_the_fermi_level": {"−1.5 to 0 eV": 0.69, "−0.3 to 0 eV": 0.6, "0 to 0.3 eV": 0.58, "0 to 1.5 eV": 0.74}, "shares_at_the_fermi_level_percent": {"Fe 3d": 68, "Mn 3d": 12, "Pt 5d": 8, "N 2p": 4, "the rest": 7}, "states_at_the_fermi_level_per_eV_per_atom_of_its_element": {"Mn 3d": 0.31, "Fe 3d": 0.9, "Pt 5d": 0.22, "N 2p": 0.11}}, "structure": {"cell": {"a": 3.845, "c": 3.991}, "sites": [["Mn", "1a", 0, 0, 0], ["Fe", "2e", 0, 0.5, 0.5], ["Pt", "1c", 0.5, 0.5, 0], ["N", "1b", 0, 0, 0.5]], "relaxed_in": "r²SCAN", "starting_structure": "a calculated one from the Alexandria database"}, "ground_state": {"method": "r²SCAN", "program": "our DFT code", "energy_above_hull_meV_per_atom": 42, "magnetic_order": "ferromagnetic"}, "notes_on_the_results": {"notes": ["Within 1.5 eV of the Fermi level the density of states, per eV and atom and averaged over about 0.1 eV, is highest (1.02) at −1.40 eV. Within 1.5 eV of the Fermi level it is lowest (0.43) at −0.45 eV."]}, "run_times": {"this_property": ["Our DFT code, r²SCAN single point with density of states (5 atoms, 9×9×9 k-mesh, 17×17×17 k-mesh for the density of states, spin-polarised): 18 s on 16 vCPUs (AMD EPYC)."]}}